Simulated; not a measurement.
{"formula": "TmRu2Si2", "space_group": "I4/mmm", "property": "electric field gradients and quadrupole couplings", "method": {"name": "r²SCAN", "program": "our DFT code", "known_error": "In our tests on 74 crystals, 83 quadrupole couplings of various elements lay typically 10% from the measured ones, and within 25% four times in five, though small ones can be far off."}, "notes": ["The gradients are for atoms at rest. Vzz is the tensor's principal value of largest size. A coupling is the size of eQVzz/h, for the isotope's tabulated quadrupole moment Q (Stone, IAEA, INDC(NDS)-0833, 2021).", "In our tests on five metals of lanthanides with 4f in the core, each relaxed in both codes, our DFT code's and VASP's gradients at atoms other than the lanthanide and Pt differed by up to a quarter, and small ones and their asymmetries by more.", "Any hyperfine field from the 4f moments of Tm is left out.", "The remaining notes are on the crystal's structure and ground state.", "Tm is calculated as trivalent, with its 4f electrons held in the core, so their moment and levels are left out. Its PAW file is pslibrary's, regenerated with an added f projector that was set by agreement with VASP."], "caution": "Some of these results are doubtful; see the notes after them.", "structure": {"cell": {"a": 4.147, "c": 9.425}, "sites": [["Tm", "2a", 0, 0, 0], ["Ru", "4d", 0, 0.5, 0.25], ["Si", "4e", 0, 0, 0.3687]], "relaxed_in": "r²SCAN", "starting_structure": "a calculated one from the Materials Project"}, "values": {"sites": {"Tm": {"Vzz_1e21_V_per_m2": null}, "Ru": {"Vzz_1e21_V_per_m2": 6.31, "asymmetry": 0.0, "Vzz_axis": "along c", "isotope": "101Ru", "quadrupole_coupling_size_MHz": 70.2, "highest_NQR_line_MHz": 21.0}, "Si": {"Vzz_1e21_V_per_m2": 1.89, "asymmetry": 0.0}}}, "ground_state": {"method": "r²SCAN", "program": "our DFT code", "energy_above_hull_meV_per_atom": 0, "magnetic_order_without_4f_moments": "none"}, "notes_on_the_results": {"notes": ["In 10²¹ V/m², Vzz comes out as −20.4 (asymmetry 0.00) at Tm. That isn't given as a value, since the 4f electrons are frozen as a round shell, which leaves out their own gradient.", "By Löwdin's projections, Ru's d orbitals hold 7.58 electrons, and dxy + dx²−y² − (dxz + dyz)/2 − dz² is −0.17, with z along the axis of Vzz. These counts move charge from anions to cations, so they compare only between sites with like neighbours, and to about 0.03 electron. A positive imbalance makes Vzz more positive, but uneven p orbitals, which aren't counted, often outweigh it.", "At Si, a coarser mesh of k-points may change the gradient by up to a quarter, or by 0.04 × 10²¹ V/m² where it is small."]}, "run_times": {"this_property": ["Our DFT code, r²SCAN single point with electric field gradients, 2 runs (5 atoms): 11 s (2,304 k-points) and 22 s (4,800 k-points) on 4 vCPUs (AMD EPYC).", "Our DFT code, r²SCAN single point (5 atoms, 1,152 k-points): 10 s on 4 vCPUs (AMD EPYC).", "Together these used 2.9 vCPU-minutes."]}}